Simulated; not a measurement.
{"formula": "Ga2O3", "space_group": "C2/m", "property": "point defect", "of": {"defect": "Pb on Ga's site", "site": ["Ga", "4i", 0.3413, 0, 0.1855]}, "method": {"name": "DD-RSH-CAM supercell at one k-point, with the atoms relaxed from where r²SCAN left them after a search in PBEsol, and corrected for its size, with r²SCAN's changes of energy in a larger supercell of 160 atoms", "program": "VASP 6.6.1, with our DFT code for the band gap and the permittivities, and pydefect 0.10.1 for the correction", "known_error": "This sort of defect wasn't checked systematically, but donors' levels deeper than 0.1 eV were 0.4 eV from measured ones on average, and anion vacancies' 0.2 eV; those tests had no larger supercell and no relaxation in the hybrid. This method failed a later check on impurities of many sorts, though it would have passed without the cases in Ge. It missed 6 of 24 measured levels, and we allowed at most a fifth. With each missed one put at a band edge, it was off by 19% of the gap on average, and a guess of mid-gap by 28%. That leaves out 82 more, which it hadn't settled or hadn't been run for. Of the 17 in hosts other than Ge it missed 3, and was off by 14%, against that guess's 25%."}, "notes": ["Spin–orbit coupling is left out, and could move a level in the 6p shell of Pb by half an eV or more, though hardly one in its 6s shell.", "Only the nearest neighbours are listed, so longer bonds may be left out. An element's sites are numbered in the order in which the structure lists them.", "In our tests on nine oxides of Zn, Cd or main-group metals, DD-RSH-CAM's gap was always wider than the measured one, by 0.7 eV on average. So this gap may be too wide, and levels may lie nearer one edge or both than is given.", "The remaining notes are on the crystal's structure and ground state.", "The gap in r²SCAN is typically 20 to 30% too narrow, by our tests."], "structure": {"cell": {"a": 12.255, "b": 3.039, "c": 5.808, "beta": 103.81}, "sites": [["Ga", "4i", 0.0905, 0, 0.2948], ["Ga", "4i", 0.3413, 0, 0.1855], ["O", "4i", 0.1642, 0, 0.6092], ["O", "4i", 0.1733, 0, 0.0635], ["O", "4i", 0.4963, 0, 0.7562]], "relaxed_in": "r²SCAN", "starting_structure": "a measured one from the Crystallography Open Database"}, "values": {"host_band_gap_eV": 5.73, "stable_charges": [1, -1], "further_charges_may_be_stable": true, "transition_levels": [{"charges": "+1/-1", "above_valence_band_eV": 4.53, "below_conduction_band_eV": 1.2}]}, "ground_state": {"method": "r²SCAN", "program": "our DFT code", "energy_above_hull_meV_per_atom": 0, "magnetic_order": "none"}, "notes_on_the_results": {"notes": ["Charges from +1 to −1 were calculated, in a supercell of 80 atoms whose images lie 9.5 Å apart. There, at one mean-value k-point, away from Γ, VASP relaxed 30 defect structures with PBEsol, and then, with r²SCAN, the best at each charge that the defect held. A relaxation stops, often at its first step in the second functional, once it is predicted to gain under 4 meV more in the first or 8 meV in the second, and that gain is counted. One that runs out of steps may have up to 50 meV left. The size correction (after Kumagai and Oba) uses a static permittivity of 10.0 to 12.4 by axis. Each of two sites of Ga had its own search through the charges. The numbers here are for the site Ga2, on which the defect costs least in r²SCAN, to within 0.05 eV, at a charge of 0.", "VASP then relaxed the perfect cell and three of the defect's structures in DD-RSH-CAM, on the same lattice. The perfect cell's atoms moved by up to 0.05 Å, which gained 0.13 eV, and the defect's structures were given the same moves beforehand. The valence-band top is the perfect cell's highest level, moved by r²SCAN's step from its k-point to the true top. The gap of 5.73 eV is DD-RSH-CAM's by our DFT code on r²SCAN's structure, plus the 0.06 eV by which relaxing widened it at the cell's k-point. DD-RSH-CAM's share of exact exchange falls from 100% at short range to 26% at long range, which is the inverse of the crystal's electronic permittivity, and is half way between at 0.3 Å.", "With r²SCAN, VASP also relaxed the states that are stable or nearly so in a larger supercell, of 160 atoms whose images lie 12.2 Å apart, and corrected them likewise. That changed their energies by 0.00 eV at +1, −0.03 eV at 0 and −0.07 eV at −1. DD-RSH-CAM wasn't run in that cell, and its energies at those charges are given the same changes.", "As the Fermi level rises through the gap, the defect's charge goes from +1 to −1. (+1/−1) lies 4.53 eV above the valence-band top and 1.20 eV below the conduction-band bottom. It takes more than one electron at once, but there the charge 0 lies 0.05 eV higher, so near that a negative U isn't shown.", "Counting from the valence-band top, the study from r²SCAN's energies, in HSE06's gap of 4.2 eV, has (+1/0) at 3.31 eV; (0/−1) at 3.38 eV. That puts (+1/0) 0.87 eV and (0/−1) 0.80 eV below HSE06's conduction-band bottom.", "At a charge of +1, it has 6 O at 2.08 to 2.18 Å, where Ga had 6 O at 1.94 to 2.08 Å. At a charge of −1, it has 6 O at 2.28 to 2.46 Å, where Ga had 6 O at 1.94 to 2.08 Å.", "The defect's own relaxation in DD-RSH-CAM gained 0.05 eV at +1, 0.06 eV at 0 and 0.06 eV at −1.", "The following capture's numbers are only for information, and aren't settled, since one of its two states isn't counted as stable. At a charge of −1 the defect can capture a hole from the valence-band top, which frees 4.49 eV. The atoms then move, by 2.0 amu^½ Å in mass-weighted distance, and give 1.13 eV to phonons, so the emission peaks at 3.35 eV. Of that relaxation, 0.36 eV is the correction for the cell's size, mostly for the ions' polarisation beyond it. The motion and its forces are only those within the cell. By the forces that set off that motion, the phonons' mean energy is 61 meV, and so the Huang–Rhys factor is 18. That makes the band 0.62 eV wide at half its height in the cold, and 0.68 eV at 300 K. The two states' parabolas cross 2.5 eV up, which is the classical barrier to capture without light. Any error in DD-RSH-CAM's gap passes into these energies. This capture is at the level (0/−1), 4.49 eV above the valence-band top and 1.24 eV below the conduction-band bottom. That isn't among the levels above, since the state at a charge of 0 misses being stable by 0.05 eV where it comes nearest. In that state, with one unpaired electron and 61% of the atoms' spin on one Pb and two O, it has 6 O at 2.18 to 2.33 Å, where Ga had 6 O at 1.94 to 2.08 Å.", "The levels on the other site are only for information, and are from r²SCAN's energies in the first supercell, counted from HSE06's valence-band top. On Ga1 it costs 0.56 eV more in mid-gap, and has (+1/0) at 2.97 eV; (0/−1) at 3.52 eV.", "The functionals r²SCAN, HSE06 and DD-RSH-CAM agree that this defect can turn positive (a donor level) or negative (an acceptor level), but not on its charges: in r²SCAN it is stable at a charge of +1, 0 and −1; in HSE06 and DD-RSH-CAM at +1 and −1. A level counts here however deep it is, and needn't dope the crystal. Further charges may be stable in HSE06 and DD-RSH-CAM. The one level that can be compared is (+1/−1): HSE06 and DD-RSH-CAM put it 81% and 79% of the way up their gaps, and differ by 2% of the gap. These results aren't independent: each hybrid starts from r²SCAN's structures and spins and tries no other charge, and r²SCAN takes HSE06's band edges.", "Across a series of dopants on Ga's site in this crystal, r²SCAN and HSE06 agree on the trend of the levels that both give as values. Among 8 dopants, 25 pairs of those levels have the same charges and lie at least 5% of the gap apart in some functional, and both put 25 of these pairs in the same order. That leaves out any level that one of them doesn't settle, on which they may agree less. On whether a dopant can turn positive, negative, both or neither anywhere in the gap, they agree for 9 of the 10 whose stable charges both give. DD-RSH-CAM has too few of those levels to be compared."]}, "run_times": {"this_property": ["Our DFT code, r²SCAN DFPT permittivity and Born charges with their ground state (10 atoms, 96 k-points, further k-points of its own for the field's response): 20 s on 4 vCPUs (AMD EPYC 9R45).", "Our DFT code, RPA@r²SCAN dielectric matrix at one q-point with its ground state (10 atoms, 6 k-points, 943 empty bands, 150 eV screening cutoff): 6 s on 16 vCPUs (AMD EPYC).", "Our DFT code, DD-RSH-CAM single point (10 atoms, 72 k-points): 25 s on 16 vCPUs (AMD EPYC).", "Our DFT code, DD-RSH-CAM's screened stand-in single point with band energies (10 atoms, 72 k-points, bands at 5 k-points): 52 s on 16 vCPUs (AMD EPYC).", "Our DFT code, r²SCAN single point (10 atoms, 96 k-points): 14 s on 4 vCPUs (Intel Xeon).", "Our DFT code, HSE06 single point with band energies (10 atoms, 72 k-points, bands at 5 k-points): 32 s on 16 vCPUs (Intel Xeon).", "Our DFT code, r²SCAN single point with band energies (10 atoms, 200 k-points, bands at 4 k-points): 5 s on 4 vCPUs (Intel Xeon).", "Our DFT code, r²SCAN DFPT Γ-point phonons, permittivity and Born charges with their ground state (10 atoms, 96 k-points, further k-points of its own for the field's response): 20 s on 16 vCPUs (Intel Xeon).", "pydefect, finite-size charge corrections, 33 runs: 2 to 4 s each on 4 vCPUs (AMD EPYC), summing to 86 s.", "Its runs, timed or not, include those on the perfect crystal, and the semilocal search for the defect's structures."]}}